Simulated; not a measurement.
{"step": "CH3O* → CH3* + O*", "face": "Ir(211)", "about": "Part of a network of reactions for the thermal atomic layer deposition of Ir on itself. The slab was cut from the crystal at rev-vdW-DF2's lattice (a = 3.859 Å), and is 8.5 Å thick, with its lowest 50% of atoms held. It has (111) terraces three atoms wide, between (100) steps. In rev-vdW-DF2's tests of this slab with Cl, CO and an adatom, a finer k-mesh than the energies' moved an energy of adsorption by up to 0.008 eV (0.4%), a wider cell (where the site was the same) by 0.009 eV (0.5%), and more held layers by 0.02 eV (1.2%), where the percentages are of those energies' mean size.", "method": "Plane-wave PAW DFT in our DFT code. rev-vdW-DF2 made the structures and vibrations, from starts that learned potentials proposed, and r²SCAN+rVV10, optB88-vdW and RPBE are single points on those structures. optB88-vdW is close kin to rev-vdW-DF2, so their agreement shows little, and RPBE has no dispersion, so it binds large fragments too weakly. A star marks what is adsorbed. Each fragment is alone in its cell on a clean face, where a film that grows is crowded and rough. Energies are electronic, with no zero-point energy unless they say so. The slab is Ir72, with its lowest 36 atoms held, in a cell of 1.09 nm² by 25 Å, with a dipole correction. Its k-mesh is 2×2 shifted for structures and 3×3 shifted for energies, which are extrapolated from a Gaussian smearing of 0.2 eV. Each energy had a search for lower electronic states. rev-vdW-DF2's also tested for a magnet, and the other methods have spin only where it found one. Wavenumbers are with the slab held still, so by the reduced mass the stretch of a bond to one of its atoms is too low, by up to about half where that atom is much the lighter. Reactants and products are each at their lowest found, and apart, from runs that aren't among those timed here. Atoms count as bonded within 1.22 times the sum of their covalent radii plus 0.1 Å, and hollows of different stacking aren't told apart.", "search": "The learned potential PET-MAD began 18 scans and 40 guesses with the bonds half made, and refined the lowest, which it also tried at 24 other places. Another learned potential climbed from 32 copies of the lowest tops. DFT tried 2 of the lowest paths, and a lower one may exist. Moves between sites and conformers are taken to be faster than the step. One calculator jumped between all these structures, which is the likely cause of any warning on its trajectory's energy.", "known_errors": ["Against 15 barriers of small molecules on Ru, Rh, Ir and NiAl, derived from measurements (three are those of functionals that match molecular beams, one of them RPBE), the mean absolute error was 0.41 eV (46% of the mean size) in rev-vdW-DF2, 0.50 (55%) in r²SCAN+rVV10, 0.35 (39%) in optB88-vdW and 0.16 (18%) in RPBE. On average rev-vdW-DF2 put the 7 from the gas 0.56 eV (77%) too low, the 5 splittings on the surface 0.29 eV (31%) too low and the 3 recombinations 0.28 eV (22%) too high. In rev-vdW-DF2, 29 differences between them of over 0.2 eV (0.87 on average) were 58% off, and 86% had the right sign. So rev-vdW-DF2 missed our pass mark (0.2 eV and 25%, with differences under 50% off and 85% right in sign). RPBE met it. Trends between faces are barely tested. No measured case had a halogen, a precursor or a large ligand, or was on Mo or a silicide.", "A random 162 steps were searched again on PET-MAD alone, about three times as hard and from another seed. In rev-vdW-DF2 its top was over 0.1 eV lower (about 14% of a typical barrier) in 24, and that much higher in 11. Only 10 of the lower ones were converged saddles that lead to the products, and those were at most 0.5 eV lower.", "As a test of the program alone, VASP made r²SCAN+rVV10 single points on the same structures for 1099 steps of smaller fragments without spin. Its barriers differed from our DFT code's by a mean 0.004 eV (0.6% of their mean size), and by at most 0.03."], "outcome": "The top is a saddle that was converged on DFT's forces, with a negative curvature along its mode. DFT relaxations from its two sides gave the structures before and after it. Those could stop at 0.05 eV/Å, so either may be a shelf and no true minimum.", "top_above_the_reactants_eV": {"rev-vdW-DF2": 1.45, "r²SCAN+rVV10": 1.55, "optB88-vdW": 1.47, "RPBE": 1.49, "range": "0.10 eV, 7% of their mean size (0.10 eV without RPBE)"}, "reaction_energy_eV": {"rev-vdW-DF2": -0.71, "r²SCAN+rVV10": -0.82, "optB88-vdW": -0.63, "RPBE": -0.71, "range": "0.19 eV, 26% of their mean size (0.19 eV without RPBE)", "signs": "agree"}, "rates": {"about": "By transition-state theory, at kT/h over the highest in free energy of the top and the two sides, with no tunnelling, diffusion or count of equivalent paths. Where two fragments meet, a constant is per site, and is to be multiplied by both coverages. The adsorbate's atoms vibrate harmonically on a rigid slab, with imaginary modes and those under 50 cm⁻¹ raised to that, which understates the entropy of what is loosely bound.", "°C": [200, 300, 400], "forward": {"rev-vdW-DF2_zero_point_change_to_the_top_eV": -0.1, "rev-vdW-DF2_prefactor_over_the_top_at_300_°C_per_s": "6.9e+12", "log10_rate_constant_per_s": {"rev-vdW-DF2": [-1.6, 1.0, 2.8], "r²SCAN+rVV10": [-2.6, 0.2, 2.1], "optB88-vdW": [-1.8, 0.8, 2.7], "RPBE": [-2.0, 0.7, 2.5], "range": [1.0, 0.8, 0.7], "range_without_RPBE": [1.0, 0.8, 0.7]}}, "backward": {"rev-vdW-DF2_zero_point_change_to_the_top_eV": 0.02, "rev-vdW-DF2_prefactor_over_the_top_at_300_°C_per_s": "1.4e+13", "log10_rate_constant_per_s": {"rev-vdW-DF2": [-10.2, -6.1, -3.2], "r²SCAN+rVV10": [-12.4, -7.9, -4.7], "optB88-vdW": [-9.5, -5.5, -2.7], "RPBE": [-10.5, -6.4, -3.4], "range": [2.9, 2.4, 2.0], "range_without_RPBE": [2.9, 2.4, 2.0]}}}, "in_rev-vdW-DF2": {"apart": {"CH3O*": "O to 2 Ir", "CH3*": "C to 2 Ir; H to 1 Ir", "O*": "O to 2 Ir"}, "along_the_path": {"before": {"eV_against_the_top_on_the_structures_mesh": -1.44, "parting_C1–O5_Å": 1.44, "bonded": "O to 2 Ir"}, "top": {"eV_against_the_top_on_the_structures_mesh": 0.0, "parting_C1–O5_Å": 1.86, "bonded": "C to 1 Ir; O to 2 Ir"}, "after": {"eV_against_the_top_on_the_structures_mesh": -1.88, "parting_C1–O5_Å": 2.85, "bonded": "C to 2 Ir; H to 1 Ir; O to 2 Ir"}}, "at_the_top": {"bonds_to_the_slab_Å": {"C1–Ir(s)": [2.39], "O5–Ir(s)": [1.98, 2.03]}, "own_bonds_Å": {"C1–H2": 1.09, "C1–H3": 1.11, "C1–H4": 1.09}, "bader_charge_e": -0.45, "bader_charges_e": {"C1": 0.03, "H2": 0.08, "H3": 0.08, "H4": 0.09, "O5": -0.73}, "work_function_eV": {"clean": 5.53, "with_it": 5.13}, "d_band_centre_of_the_bonded_atoms_when_clean_eV": -1.9, "largest_move_of_a_slab_atom_Å": 0.13, "wavenumbers_cm-1": "626i 100 156 165 223 332 463 747 871 1155 1339 1371 2831 3063 3159", "structure_Å": "C1 0.00 0.00 2.08; H2 -0.41 -0.29 3.05; H3 -0.55 0.86 1.64; H4 1.08 0.14 2.03; O5 0.04 -1.77 1.50; Ir(s) -1.08 -0.82 0.11; Ir(s) 1.12 -2.60 0.07"}}, "run_times": ["a search for a fragment's poses with the learned potential PET-MAD (77 atoms): 185 s on 16 vCPUs (Intel Xeon).", "a search for a step's saddles with the learned potential PET-MAD (77 atoms): 917 s on 16 vCPUs (AMD EPYC).", "rev-vdW-DF2 search for a saddle and its ends in our DFT code, with the learned potential PET-MAD choosing the steps (77 atoms): 2,365 s on 16 vCPUs (Intel Xeon).", "rev-vdW-DF2 relaxation of a slab in our DFT code (72 atoms): 37 s on 16 vCPUs (AMD EPYC).", "rev-vdW-DF2 single point on a slab in our DFT code, with a search for lower electronic states, 3 runs (72 to 77 atoms): 23 to 565 s each on 16 vCPUs (AMD EPYC, Intel Xeon).", "r²SCAN+rVV10 single point on a slab in our DFT code, with a search for lower electronic states, 2 runs (72 to 77 atoms): 120 to 296 s each on 16 vCPUs (AMD EPYC, Intel Xeon).", "optB88-vdW single point on a slab in our DFT code, with a search for lower electronic states, 2 runs (72 to 77 atoms): 48 to 129 s each on 16 vCPUs (AMD EPYC, Intel Xeon).", "RPBE single point on a slab in our DFT code, with a search for lower electronic states, 2 runs (72 to 77 atoms): 37 to 155 s each on 16 vCPUs (AMD EPYC, Intel Xeon).", "searches for saddles and their ends with a learned potential, and not DFT (77 atoms): 17 s on one shared H100.", "rev-vdW-DF2 force constants of an adsorbate by finite differences in our DFT code (77 atoms): 1,748 s on 16 vCPUs (Intel Xeon)."]}